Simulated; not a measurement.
{"formula": "K2OsBr4Cl2", "space_group": "C2/m", "property": "effective masses", "method": {"name": "r²SCAN+rVV10 without spin–orbit coupling or phonons, as the bare bands' conductivity masses, averaged over each edge's carriers at 300 K", "program": "The DFT code and BoltzTraP2 26.3.1"}, "notes": ["A carrier's mass is the harmonic mean over directions.", "The distance to the next band is the least at one k-point, among the states within 0.1 eV of the edge.", "Spin–orbit coupling on its heavy atoms can change the masses markedly.", "The moments are held in their order, which a real crystal may have lost at 300 K. Another order, even of nearly the same energy, can halve or double a heavy mass.", "Values are capped at 50 mₑ. A heavier mass is only rough, and the interpolation's noise can make it far too light.", "The remaining notes are on the crystal's structure and ground state.", "Without a U, the gap in r²SCAN+rVV10 of a compound with moments on an open d shell can be several times too narrow.", "The magnetic orders were compared without spin–orbit coupling, which is strong on Os, and can change which is lowest.", "r²SCAN+rVV10 can choose the wrong magnetic order, or give one to a crystal that really has none."], "caution": "Some of these results are doubtful; see the notes after them.", "values": {"electron_mass_mₑ": 8.5, "electron_masses_by_direction_mₑ": {"at 5° from the normal to the bc plane": 4.7, "at 5° from c": 13, "along b": 16}, "electron_density_of_states_mass_mₑ": 9.6, "effective_density_of_conduction_states_at_300_K_per_cm3": 7.4e+20, "distance_to_the_next_conduction_band_of_its_spin_eV": 0.0, "hole_mass_mₑ": 2.1, "hole_masses_by_direction_mₑ": {"along b": 1.3, "along c": 1.5, "normal to the bc plane": "over 50"}, "hole_density_of_states_mass_mₑ": 3.4, "effective_density_of_valence_states_at_300_K_per_cm3": 1.5e+20, "distance_to_the_next_valence_band_of_its_spin_eV": 0.43}, "structure": {"cell": {"a": 11.804, "b": 7.346, "c": 7.475, "beta": 128.55}, "sites": [["K", "4i", 0.2491, 0, 0.7235], ["Os", "2a", 0, 0, 0], ["Br", "8j", 0.0275, 0.2403, 0.791], ["Cl", "4i", 0.2468, 0, 0.2882]], "relaxed_in": "r²SCAN+rVV10", "starting_structure": "a calculated one from the Alexandria database"}, "ground_state": {"method": "r²SCAN+rVV10", "program": "dft", "energy_above_hull_meV_per_atom": 0, "magnetic_order": "antiferromagnetic"}, "notes_on_the_results": {"notes": ["Holes: 1.31 mₑ along b, 1.50 along c and 8900 normal to the bc plane, with a harmonic mean of 2.10. Their density-of-states mass, with all bands and valleys, is 3.36 mₑ. At the edge's own wavevector, the next band of its spin lies 0.44 eV lower. Among the states within 0.1 eV of the edge, that vertical distance falls to about 0.43 eV.", "The gap of these bands, 0.41 eV, is well under HSE06's, 1.52, so their edges may be other states than the real ones, or have other shapes.", "The magnetic cell is twice as large as the crystal's primitive cell. That folds the bands, so the next band can be the same one, brought from another wavevector.", "The remaining notes are on the crystal's structure and ground state.", "By the formula's charges, its Os has four 5d electrons, and in an octahedron spin–orbit coupling usually leaves such an ion with no moment (J = 0). So the real crystal may well have no moments on Os, and no order of them. In our tests K₂OsBr₆ and Ba₂YIrO₆ kept their moments even with the coupling, though both are really non-magnetic (Warzanowski et al., doi:10.1103/PhysRevB.108.125120, 2023; and Hammerath et al., arXiv:1707.06027, 2017)."], "on_the_method": {"known_error": "We have no test on magnets or on bands as narrow as its electrons', whose masses depend strongly on the functional, and whose real carriers often hop as small polarons."}}, "run_times": {"this_property": ["r²SCAN+rVV10 single point with band energies, 5 runs (18 atoms, 72 k-points, spin-polarised): from 25 s (bands at 245 k-points) to 97 s (bands at 320 k-points) on 16 vCPUs, summing to 4.2 min.", "BoltzTraP2, band interpolation and Boltzmann transport (18 atoms, 8 bands, 469 irreducible k-points): 5 s on 4 vCPUs (Intel Xeon).", "Together these used 67 vCPU-minutes."]}}